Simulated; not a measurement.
{"formula": "LiNi(SO4)F", "space_group": "P-1", "property": "Bader charges", "method": {"name": "r²SCAN+U (U = 2.4 eV on Ni), with Bader's analysis of the density", "program": "our DFT code", "known_error": "In our tests on over 100 crystals, our DFT code's and VASP's mean charges of an element differed by 0.01 e in the median, and by about 0.3 e at most, in perchlorates, where our DFT code's match a calculation with all the electrons."}, "notes": ["A Bader charge is not an oxidation state: in a salt it's usually smaller, and in an alloy it also counts how the atoms share the space.", "Our own script averages the atoms' charges, and gives any maximum of the density on a bond between two like atoms of a non-metal or metalloid to those atoms.", "The remaining notes are on the crystal's structure and ground state.", "In our tests on oxides of divalent Mn or Ni, the gap in r²SCAN with a U was mostly too narrow, by up to 1.8 eV.", "r²SCAN+U can choose the wrong magnetic order, or give one to a crystal that really has none."], "structure": {"cell": {"a": 5.122, "b": 5.377, "c": 7.135, "alpha": 106.87, "beta": 107.74, "gamma": 98.75}, "sites": [["Li", "2i", 0.2793, 0.6451, 0.2957], ["Ni", "1a", 0, 0, 0], ["Ni", "1b", 0, 0, 0.5], ["S", "2i", 0.3239, 0.6456, 0.7531], ["O", "2i", 0.0921, 0.6507, 0.8373], ["O", "2i", 0.2849, 0.7875, 0.6006], ["O", "2i", 0.3167, 0.3619, 0.6419], ["O", "2i", 0.3977, 0.2353, 0.0746], ["F", "2i", 0.1238, 0.917, 0.2583]], "relaxed_in": "r²SCAN+U (U = 2.4 eV on Ni)", "starting_structure": "a calculated one from the Open Quantum Materials Database"}, "values": {"mean_charges_e": {"Li": 0.92, "Ni": 1.48, "S": 4.09, "O": -1.43, "F": -0.79}, "mean_basin_volumes_Å3": {"Li": 3.3, "Ni": 8.8, "S": 3.4, "O": 14.5, "F": 13.1}}, "ground_state": {"method": "r²SCAN+U", "program": "our DFT code", "energy_above_hull_meV_per_atom": 1, "magnetic_order": "antiferromagnetic"}, "run_times": {"this_property": ["Our DFT code, r²SCAN+U single point with Bader charges (32 atoms, 135 k-points, spin-polarised): 56 s on 16 vCPUs (AMD EPYC)."]}}